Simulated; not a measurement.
{"material": "amorphous Ti₀.₉Si₀.₁O₂ on monolayer WSe₂", "family": "amorphous insulators on monolayer channels", "design": {"channel": "WSe2", "host": "Ti", "guest": "Si", "share": 0.1, "nitrogen": 0}, "what": "one periodic stack of amorphous Ti₀.₉Si₀.₁O₂ and monolayer WSe₂, with two interfaces", "formula": "Ti37W12H8O86Se24Si4", "method": "A stack is periodic, with one perfect trigonal prismatic sheet of 12 formula units between the two faces of a film of the insulator. The film was melted and quenched alone by the learned potential PET-MAD, with every mass set to 25 u, and four hydrogens on each face, which extra anions balance (two H₂O in an oxide). Restraints kept it within 21 Å, the anions apart, and each hydrogen on an anion near its face. That potential, with D3's dispersion, laid the sheet on the film and set the stack's height. Then r²SCAN+rVV10 relaxed its atoms for up to about eight steps at Γ, and r²SCAN at one other k-point lined up the sheet and the film's middle by the potentials at their atoms. The insulator's edges are medians over 6 cells of the glass alone, which PET-MAD quenched and r²SCAN relaxed. They are from PBE0 with 1/ε∞ of exact exchange, in one snapshot of PET-MAD's zero-point and 300 K vibrations. The sheet is cut from the 2H crystal, as r²SCAN+rVV10 relaxes that. Its edges are the free sheet's in HSE06, each moved as spin–orbit coupling moves r²SCAN's. The code is our DFT code, but for the crystal, the spin–orbit shifts and the glass's ε∞, which are VASP's.", "check_against_measurements": {"summary": "This method failed its check, against 20 barriers for holes by photoemission on MoS₂ and WS₂ of one or more layers. A change of insulator was 1.31 eV off (root mean square), where 0.5 was allowed and predicting no change gives 1.28. The values were 1.0 eV off, and the worst, one each of TiO₂ and ZnO, 2.5 eV. Three changes of channel on silica were 0.95 eV off, against 0.57. Six conduction edges by internal photoemission were from 0.4 eV too low to 1.4 eV too high. These figures are from before hydrogen was tethered to the anions in the melt. The channel's gap, which the barrier for electrons subtracts, is unchecked, as are the density, the permittivity and the bonds.", "properties": {}}, "caveats": ["The barriers rest on the dipoles of the film's faces, which the potential and the assumed amount of hydrogen set, and the standard errors leave that out. The potential feels no long-range field, and nothing keeps a film unpolarised. So a stack's barriers are for the film's middle, between faces whose own can differ by 2 eV. An insulator that is grown on a sheet may meet it quite differently, and its screening of the sheet's gap isn't included.", "A stack has a gap if r²SCAN gives it over 0.3 eV at its one k-point. The others are averaged in, and the mean is unsound if they are the majority.", "By our own rule, a cell is partly crystallised if its cations' strongest Bragg peak is over half a perfect crystal's. Glassy ones have 0.15 to 0.4 of it, and some lie between.", "The hybrid's gaps of these glasses can miss those of real films by about 2 eV either way. Silica's is 9.9 eV against a measured 8.9 (Afanas'ev and Stesmans, 2000).", "The quick quench leaves defects in some films, such as molecules of water, or silicon with under four anions."], "this_stack": {"electron_barrier_ev": -0.585, "hole_barrier_ev": 3.823, "r2scan_gap_at_one_k_point_ev": 0.668}, "mean_of_all_stacks": {"electron_barrier_ev": -0.277, "hole_barrier_ev": 3.514, "percent_with_a_gap": 93.75}, "partly_crystallised": false, "strongest_bragg_peak_of_the_cations": 0.256, "closest_pair_across_without_hydrogen": {"atoms": "Se–O", "angstrom": 3.05}, "hydrogens_on_no_anion": 0, "oxygens_with_two_or_more_hydrogens": 0, "silicons_with_under_four_anions": 0, "quench_ps": 14.7, "structure_from_learned_potential": {"lattice_angstrom": [[11.424, 0.0, 0.0], [-5.712, 9.894, 0.0], [0.0, 0.0, 25.565]], "sites_fractional": [["W", 0.1957, 0.6655, 0.0669], ["Se", 0.8607, 0.3306, 0.0031], ["Se", 0.8614, 0.3344, 0.1335], ["W", 0.3615, 0.0002, 0.0682], ["Se", 0.0276, 0.666, 0.0025], ["Se", 0.0287, 0.6651, 0.1304], ["W", 0.1944, 0.166, 0.0689], ["Se", 0.8606, 0.8334, 0.0038], ["Se", 0.8617, 0.8305, 0.1339], ["W", 0.3601, 0.4987, 0.0684], ["Se", 0.0272, 0.1649, 0.0041], ["Se", 0.0291, 0.1673, 0.1346], ["W", 0.5286, 0.8325, 0.0689], ["Se", 0.1939, 0.4974, 0.0026], ["Se", 0.1943, 0.5007, 0.1332], ["W", 0.527, 0.3324, 0.0681], ["Se", 0.1952, 0.0006, 0.0032], ["Se", 0.1944, 0.9983, 0.1335], ["W", 0.6938, 0.6652, 0.0686], ["Se", 0.36, 0.332, 0.0033], ["Se", 0.3614, 0.3331, 0.1337], ["W", 0.8624, 0.9993, 0.07], ["Se", 0.5277, 0.6659, 0.0037], ["Se", 0.5271, 0.665, 0.1338], ["W", 0.6951, 0.1659, 0.0689], ["Se", 0.3639, 0.8345, 0.003], ["Se", 0.3603, 0.8321, 0.1325], ["W", 0.8597, 0.4979, 0.0673], ["Se", 0.5291, 0.166, 0.0034], ["Se", 0.5275, 0.1664, 0.1333], ["W", 0.0282, 0.8337, 0.0678], ["Se", 0.6932, 0.499, 0.0028], ["Se", 0.6941, 0.4982, 0.1327], ["W", 0.028, 0.3325, 0.0686], ["Se", 0.6972, 0.999, 0.0054], ["Se", 0.6941, 0.9991, 0.1345], ["Ti", 0.2564, 0.9058, 0.7557], ["O", 0.1372, 0.2532, 0.5605], ["O", 0.0521, 0.4167, 0.6047], ["O", 0.8474, 0.2948, 0.6611], ["O", 0.7788, 0.9795, 0.676], ["Ti", 0.1763, 0.6382, 0.2913], ["O", 0.5359, 0.749, 0.7152], ["O", 0.8047, 0.5081, 0.3672], ["O", 0.3993, 0.2779, 0.5534], ["O", 0.8413, 0.6032, 0.6826], ["Ti", 0.9392, 0.5315, 0.4957], ["Ti", 0.8341, 0.6028, 0.2981], ["O", 0.2347, 0.4961, 0.6995], ["Ti", 0.9498, 0.1559, 0.3597], ["O", 0.9451, 0.876, 0.7085], ["Ti", 0.9931, 0.2482, 0.804], ["O", 0.0846, 0.7507, 0.758], ["O", 0.4021, 0.4576, 0.3125], ["Ti", 0.9558, 0.9667, 0.4515], ["Ti", 0.6648, 0.4349, 0.4275], ["Ti", 0.0415, 0.883, 0.5651], ["O", 0.2207, 0.1618, 0.6803], ["Ti", 0.5762, 0.1864, 0.753], ["O", 0.7089, 0.7058, 0.6407], ["O", 0.4878, 0.0803, 0.3553], ["Ti", 0.318, 0.7104, 0.3947], ["O", 0.5904, 0.3103, 0.4824], ["O", 0.6224, 0.0289, 0.9017], ["O", 0.39, 0.0036, 0.2473], ["O", 0.1976, 0.8996, 0.6807], ["O", 0.7209, 0.2839, 0.4125], ["Ti", 0.9414, 0.4613, 0.3678], ["O", 0.3302, 0.5276, 0.5193], ["O", 0.8519, 0.7501, 0.5492], ["O", 0.18, 0.7425, 0.2361], ["O", 0.1274, 0.2795, 0.3507], ["O", 0.3669, 0.8421, 0.5262], ["O", 0.1524, 0.5475, 0.3623], ["Ti", 0.5585, 0.3209, 0.5835], ["Ti", 0.6644, 0.9278, 0.4335], ["O", 0.6969, 0.6607, 0.7454], ["O", 0.8329, 0.1693, 0.8405], ["Ti", 0.2249, 0.4341, 0.5772], ["O", 0.4532, 0.4306, 0.7169], ["O", 0.865, 0.343, 0.5053], ["Ti", 0.0464, 0.4236, 0.6854], ["O", 0.0283, 0.2226, 0.6697], ["Si", 0.0262, 0.9306, 0.3356], ["Ti", 0.3869, 0.7023, 0.6723], ["O", 0.0307, 0.9226, 0.3995], ["O", 0.1815, 0.9909, 0.3159], ["Si", 0.508, 0.4037, 0.3162], ["Ti", 0.9948, 0.1394, 0.6031], ["Ti", 0.8375, 0.1371, 0.7052], ["O", 0.8548, 0.1535, 0.5759], ["O", 0.29, 0.2819, 0.4631], ["O", 0.8923, 0.2835, 0.3456], ["O", 0.4728, 0.1854, 0.6329], ["O", 0.8736, 0.6166, 0.2281], ["Si", 0.2656, 0.8736, 0.4902], ["O", 0.663, 0.2376, 0.565], ["Ti", 0.6722, 0.1609, 0.3555], ["Ti", 0.7923, 0.6113, 0.6087], ["O", 0.7222, 0.0316, 0.3709], ["O", 0.9756, 0.9768, 0.605], ["Ti", 0.7311, 0.797, 0.6979], ["O", 0.9977, 0.5244, 0.4326], ["Ti", 0.6501, 0.5016, 0.7116], ["Ti", 0.2691, 0.1501, 0.5131], ["O", 0.6409, 0.4386, 0.6402], ["O", 0.3239, 0.0377, 0.4847], ["O", 0.0627, 0.586, 0.6752], ["O", 0.0198, 0.7426, 0.6135], ["Ti", 0.2483, 0.4492, 0.3351], ["O", 0.3429, 0.7953, 0.7147], ["O", 0.4317, 0.2519, 0.2907], ["O", 0.6201, 0.9329, 0.8071], ["Ti", 0.3018, 0.0717, 0.6509], ["O", 0.3353, 0.5342, 0.4045], ["O", 0.9852, 0.5614, 0.3043], ["Ti", 0.6884, 0.2237, 0.4873], ["Ti", 0.013, 0.7488, 0.6964], ["O", 0.3279, 0.7711, 0.3296], ["O", 0.2723, 0.6284, 0.604], ["O", 0.9708, 0.3388, 0.751], ["O", 0.679, 0.1219, 0.7272], ["O", 0.9448, 0.1102, 0.4283], ["Si", 0.6696, 0.0715, 0.8409], ["Ti", 0.4595, 0.8071, 0.7781], ["O", 0.6465, 0.5234, 0.5567], ["O", 0.5664, 0.5346, 0.4579], ["O", 0.6491, 0.5101, 0.2883], ["O", 0.535, 0.3835, 0.3771], ["O", 0.2231, 0.0251, 0.5843], ["O", 0.9319, 0.0874, 0.7612], ["O", 0.1183, 0.3533, 0.8529], ["O", 0.8056, 0.5709, 0.4713], ["Ti", 0.6869, 0.6626, 0.5106], ["Ti", 0.3671, 0.0773, 0.3072], ["Ti", 0.8419, 0.3019, 0.5903], ["O", 0.6487, 0.3701, 0.7494], ["Ti", 0.4289, 0.739, 0.5567], ["Ti", 0.3804, 0.4633, 0.4601], ["O", 0.332, 0.4244, 0.6249], ["O", 0.6777, 0.1992, 0.2848], ["O", 0.7712, 0.8464, 0.4569], ["O", 0.2572, 0.7995, 0.4343], ["Ti", 0.073, 0.0558, 0.7329], ["O", 0.4024, 0.0808, 0.7294], ["O", 0.5938, 0.1523, 0.8208], ["O", 0.5781, 0.7317, 0.5289], ["O", 0.4991, 0.8122, 0.6184], ["O", 0.8827, 0.5035, 0.5803], ["O", 0.9216, 0.7807, 0.3144], ["O", 0.9592, 0.0251, 0.3216], ["O", 0.0691, 0.0202, 0.5071], ["O", 0.2134, 0.5096, 0.2719], ["O", 0.1629, 0.0106, 0.7747], ["O", 0.1049, 0.5943, 0.529], ["O", 0.6473, 0.0479, 0.4741], ["O", 0.1793, 0.2652, 0.7632], ["Ti", 0.2899, 0.3606, 0.694], ["O", 0.113, 0.8144, 0.5133], ["O", 0.5, 0.8002, 0.4179], ["Ti", 0.0772, 0.6061, 0.5972], ["O", 0.3546, 0.8746, 0.8049], ["O", 0.399, 0.6445, 0.8104], ["H", 0.7657, 0.2533, 0.2694], ["H", 0.2499, 0.8377, 0.2344], ["H", 0.9707, 0.6618, 0.2231], ["H", 0.4837, 0.0338, 0.2397], ["H", 0.5275, 0.9685, 0.9056], ["H", 0.2435, 0.272, 0.7892], ["H", 0.1997, 0.437, 0.8451], ["H", 0.4495, 0.6021, 0.7986]]}, "structure_after_r2scan": {"lattice_angstrom": [[11.424, 0.0, 0.0], [-5.712, 9.894, 0.0], [0.0, 0.0, 25.565]], "sites_fractional": [["W", 0.2044, 0.6165, 0.0656], ["Se", 0.8695, 0.2819, 0.0001], ["Se", 0.8704, 0.2835, 0.1313], ["W", 0.3695, 0.9492, 0.0663], ["Se", 0.0367, 0.616, 0.0003], ["Se", 0.0363, 0.6146, 0.1299], ["W", 0.2039, 0.117, 0.066], ["Se", 0.87, 0.7833, 0.0006], ["Se", 0.8705, 0.7837, 0.1312], ["W", 0.37, 0.4497, 0.0662], ["Se", 0.0371, 0.1168, 0.0007], ["Se", 0.0375, 0.1176, 0.1314], ["W", 0.5376, 0.7834, 0.0663], ["Se", 0.204, 0.4498, 0.0004], ["Se", 0.2035, 0.4502, 0.1314], ["W", 0.5364, 0.2842, 0.0662], ["Se", 0.2037, 0.95, 0.0007], ["Se", 0.2024, 0.9495, 0.1312], ["W", 0.7039, 0.6164, 0.0662], ["Se", 0.37, 0.2835, 0.0007], ["Se", 0.3699, 0.2833, 0.1318], ["W", 0.8709, 0.9501, 0.0663], ["Se", 0.537, 0.6166, 0.0009], ["Se", 0.5372, 0.6163, 0.1316], ["W", 0.7044, 0.1161, 0.066], ["Se", 0.3715, 0.7841, 0.0006], ["Se", 0.3705, 0.7826, 0.1314], ["W", 0.8688, 0.4485, 0.0654], ["Se", 0.5364, 0.1171, 0.0017], ["Se", 0.5376, 0.1171, 0.131], ["W", 0.0366, 0.783, 0.0657], ["Se", 0.7026, 0.4497, 0.0004], ["Se", 0.7032, 0.4494, 0.1313], ["W", 0.037, 0.2838, 0.0658], ["Se", 0.7049, 0.9493, 0.0012], ["Se", 0.7042, 0.9498, 0.1318], ["Ti", 0.2531, 0.9188, 0.7551], ["O", 0.1336, 0.267, 0.5598], ["O", 0.0483, 0.4303, 0.6045], ["O", 0.8491, 0.3112, 0.6637], ["O", 0.7807, 0.9918, 0.6784], ["Ti", 0.1805, 0.6595, 0.2909], ["O", 0.5322, 0.7591, 0.7146], ["O", 0.8026, 0.5089, 0.3689], ["O", 0.3932, 0.2996, 0.5527], ["O", 0.8393, 0.6156, 0.6807], ["Ti", 0.9331, 0.5342, 0.4963], ["Ti", 0.8319, 0.6131, 0.2987], ["O", 0.2343, 0.5112, 0.6985], ["Ti", 0.9418, 0.1684, 0.3616], ["O", 0.9424, 0.8857, 0.7102], ["Ti", 0.9958, 0.2615, 0.8048], ["O", 0.0818, 0.7629, 0.7587], ["O", 0.3985, 0.4664, 0.3177], ["Ti", 0.9534, 0.9796, 0.4526], ["Ti", 0.6619, 0.4405, 0.431], ["Ti", 0.0442, 0.9003, 0.566], ["O", 0.217, 0.1742, 0.6799], ["Ti", 0.5742, 0.1959, 0.7518], ["O", 0.7082, 0.721, 0.6399], ["O", 0.4768, 0.086, 0.357], ["Ti", 0.3167, 0.7294, 0.395], ["O", 0.594, 0.3313, 0.4937], ["O", 0.6285, 0.0338, 0.8994], ["O", 0.3813, 0.018, 0.2464], ["O", 0.1918, 0.9107, 0.6806], ["O", 0.6917, 0.2803, 0.4197], ["Ti", 0.9475, 0.4782, 0.367], ["O", 0.3281, 0.5436, 0.5196], ["O", 0.8513, 0.7665, 0.5484], ["O", 0.1883, 0.7593, 0.2353], ["O", 0.1172, 0.2963, 0.3527], ["O", 0.3655, 0.8613, 0.5267], ["O", 0.1558, 0.5696, 0.3642], ["Ti", 0.5584, 0.3415, 0.5768], ["Ti", 0.6623, 0.9403, 0.4346], ["O", 0.6935, 0.6679, 0.7439], ["O", 0.8313, 0.1803, 0.837], ["Ti", 0.2213, 0.4488, 0.5768], ["O", 0.4519, 0.4395, 0.714], ["O", 0.8591, 0.3445, 0.5082], ["Ti", 0.0436, 0.4371, 0.6867], ["O", 0.0296, 0.2399, 0.6701], ["Si", 0.0204, 0.9413, 0.3373], ["Ti", 0.3819, 0.7102, 0.6721], ["O", 0.0282, 0.9337, 0.4015], ["O", 0.1748, 0.0017, 0.3171], ["Si", 0.505, 0.4131, 0.32], ["Ti", 0.9959, 0.1539, 0.6042], ["Ti", 0.8389, 0.15, 0.7065], ["O", 0.8504, 0.1621, 0.5801], ["O", 0.2853, 0.2969, 0.4614], ["O", 0.881, 0.2968, 0.3503], ["O", 0.4681, 0.2068, 0.6291], ["O", 0.8638, 0.6179, 0.2294], ["Si", 0.2668, 0.895, 0.4901], ["O", 0.6583, 0.2413, 0.5689], ["Ti", 0.6595, 0.1721, 0.3581], ["Ti", 0.7915, 0.6269, 0.6076], ["O", 0.7163, 0.0462, 0.3732], ["O", 0.9755, 0.9909, 0.6069], ["Ti", 0.7261, 0.806, 0.6985], ["O", 0.992, 0.5173, 0.435], ["Ti", 0.6483, 0.5097, 0.7088], ["Ti", 0.265, 0.1696, 0.5125], ["O", 0.6419, 0.4527, 0.6371], ["O", 0.3267, 0.0601, 0.4854], ["O", 0.0612, 0.6006, 0.6752], ["O", 0.0155, 0.7535, 0.6126], ["Ti", 0.2465, 0.465, 0.3371], ["O", 0.3377, 0.8039, 0.7138], ["O", 0.4291, 0.2633, 0.2933], ["O", 0.6209, 0.9452, 0.8027], ["Ti", 0.3061, 0.0895, 0.6518], ["O", 0.3346, 0.5516, 0.4061], ["O", 0.9905, 0.5836, 0.3053], ["Ti", 0.6814, 0.2272, 0.4928], ["Ti", 0.0126, 0.7608, 0.6965], ["O", 0.3301, 0.7924, 0.3303], ["O", 0.2684, 0.6419, 0.6031], ["O", 0.9734, 0.3536, 0.7519], ["O", 0.6779, 0.1338, 0.7257], ["O", 0.9402, 0.1218, 0.4301], ["Si", 0.6684, 0.0804, 0.8392], ["Ti", 0.4573, 0.8192, 0.7769], ["O", 0.6457, 0.5423, 0.5558], ["O", 0.5654, 0.5483, 0.459], ["O", 0.6461, 0.5222, 0.2935], ["O", 0.5316, 0.39, 0.381], ["O", 0.2215, 0.0405, 0.5854], ["O", 0.9357, 0.101, 0.7612], ["O", 0.1169, 0.3579, 0.8553], ["O", 0.8076, 0.581, 0.4704], ["Ti", 0.6862, 0.6833, 0.5096], ["Ti", 0.3601, 0.0873, 0.307], ["Ti", 0.8369, 0.3109, 0.5925], ["O", 0.649, 0.3795, 0.7468], ["Ti", 0.4255, 0.7548, 0.5562], ["Ti", 0.3798, 0.4795, 0.4605], ["O", 0.3274, 0.4373, 0.6242], ["O", 0.6698, 0.2218, 0.2891], ["O", 0.7683, 0.857, 0.4568], ["O", 0.2565, 0.8206, 0.4343], ["Ti", 0.0714, 0.0648, 0.7323], ["O", 0.4011, 0.0919, 0.7254], ["O", 0.5911, 0.1608, 0.8194], ["O", 0.5755, 0.7474, 0.5282], ["O", 0.4957, 0.8231, 0.6181], ["O", 0.8782, 0.5128, 0.5802], ["O", 0.9152, 0.7904, 0.3173], ["O", 0.9528, 0.0364, 0.3252], ["O", 0.067, 0.0367, 0.5083], ["O", 0.2146, 0.5259, 0.2745], ["O", 0.1644, 0.0244, 0.7749], ["O", 0.1009, 0.6114, 0.5288], ["O", 0.6467, 0.053, 0.4797], ["O", 0.1807, 0.2821, 0.7629], ["Ti", 0.287, 0.3725, 0.6936], ["O", 0.1156, 0.8362, 0.5138], ["O", 0.4975, 0.8135, 0.4198], ["Ti", 0.0715, 0.6176, 0.5973], ["O", 0.3559, 0.8922, 0.8028], ["O", 0.3966, 0.6618, 0.8128], ["H", 0.7564, 0.2708, 0.272], ["H", 0.2537, 0.8561, 0.231], ["H", 0.9578, 0.6582, 0.2188], ["H", 0.464, 0.0652, 0.2262], ["H", 0.5341, 0.9933, 0.9081], ["H", 0.2458, 0.2935, 0.7895], ["H", 0.1961, 0.4468, 0.8531], ["H", 0.4599, 0.6288, 0.8139]]}, "definitions": "The barrier for holes is the channel's valence edge less the insulator's, and that for electrons is the insulator's conduction edge less the channel's. By our own rule, the glass's valence edge passes over one filled level for every 20 anions, which in oxides usually puts it 0.2 to 0.7 eV under the highest, and with nitrogen can put it further. Its conduction edge passes over up to as many empty levels that are spread over fewer than ten atoms.", "run_times": ["r²SCAN and HSE06 on the channel in our DFT code, 2 runs (3 to 12 atoms): 24 to 45 s each on 16 vCPUs (AMD EPYC, Intel Xeon).", "melt, quench and vibrations of the glass with PET-MAD, 6 runs (108 atoms): 3,238 to 3,544 s each on 4 vCPUs (AMD EPYC).", "r²SCAN relaxation of the glass in our DFT code, 6 runs (108 atoms): 211 to 749 s each on 16 vCPUs (AMD EPYC, Intel Xeon).", "levels of the glass in our DFT code, once with HSE06 and twice with dielectric-dependent PBE0, 6 runs (108 atoms): 334 to 877 s each on 16 vCPUs (AMD EPYC, Intel Xeon).", "melt and quench of the film with PET-MAD, 16 runs (135 atoms): 866 to 2,298 s each on 4 vCPUs (AMD EPYC, Intel Xeon).", "relaxation of the sheet on the film with PET-MAD and D3, 16 runs (171 atoms): 312 to 675 s each on 4 vCPUs (AMD EPYC, Intel Xeon).", "r²SCAN+rVV10 relaxation of the stack in our DFT code, 16 runs (171 atoms): 94 to 310 s each on 16 vCPUs (AMD EPYC, Intel Xeon)."]}